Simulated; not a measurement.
{"formula": "Ti5FeRu4", "space_group": "P4/mmm", "property": "Bader charges", "method": {"name": "r²SCAN, with Bader's analysis of the density", "program": "our DFT code", "known_error": "In our tests on over 100 crystals, our DFT code's and VASP's mean charges of an element differed by 0.01 e in the median, and by about 0.3 e at most, in perchlorates, where our DFT code's match a calculation with all the electrons."}, "notes": ["Sites are numbered by element in the order of the structure's list, and are given only where an element's atoms differ by 0.05 e or more.", "A Bader charge is not an oxidation state: in a salt it's usually smaller, and in an alloy it also counts how the atoms share the space.", "Our own script averages the atoms' charges, and gives any maximum of the density on a bond between two like atoms of a non-metal or metalloid to those atoms.", "Electrons between the atoms, as in an electride, count as an atom's unless the density has a maximum there.", "The remaining notes are on the crystal's structure and ground state.", "r²SCAN puts the magnetic metals Cr, Fe and Co too low in energy beside many of their compounds, so one that has been made can seem unstable, most of all where that element is among its competing phases.", "r²SCAN can give a metal moments that are too large, or that the real one lacks, and can choose the wrong order."], "caution": "The crystal's structure or ground state is in some doubt; see the notes after the results.", "values": {"mean_charges_e": {"Ti": 1.4, "Fe": -1.17, "Ru": -1.46}, "charges_of_unlike_sites_e": {"Ti1": 1.44, "Ti2": 1.44, "Ti3": 1.34}, "mean_basin_volumes_Å3": {"Ti": 9.3, "Fe": 16.5, "Ru": 19.7}}, "structure": {"cell": {"a": 3.052, "c": 15.207}, "sites": [["Ti", "1a", 0, 0, 0], ["Ti", "2g", 0, 0, 0.2027], ["Ti", "2g", 0, 0, 0.4048], ["Fe", "1d", 0.5, 0.5, 0.5], ["Ru", "2h", 0.5, 0.5, 0.101], ["Ru", "2h", 0.5, 0.5, 0.3029]], "relaxed_in": "r²SCAN", "starting_structure": "a calculated one from the Alexandria database"}, "ground_state": {"method": "r²SCAN", "program": "our DFT code", "energy_above_hull_meV_per_atom": 4, "magnetic_order": "antiferromagnetic", "kind_of_order_is_decided_in_this_method": false}, "notes_on_the_results": {"notes": ["The remaining notes are on the crystal's structure and ground state.", "The magnetic order is undecided, since the lowest states are too close to rank with confidence."]}, "run_times": {"this_property": ["Our DFT code, r²SCAN single point with Bader charges (20 atoms, 338 k-points, spin-polarised): 2.1 min on 16 vCPUs (AMD EPYC)."]}}